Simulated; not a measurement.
{"series": "Cl in place of Sc at the grain boundaries of Al3Sc (L12)", "what_changes": "the boundary", "about": "These values are gathered from the members' own records, and the series may have further members that aren't given here. A pair of members is compared in the methods that have both. The methods disagree on it if two put it in opposite orders, each by more than any stated margin, and it's otherwise too close to tell if one is within that margin. Signs are counted likewise. A percentage is null where the mean size is within the margin. Agreement between methods doesn't show that they're right.", "quantities": [{"quantity": "segregation energy, in eV: the guest's lowest form at the boundary less its lowest in the bulk, so negative where it's bound", "methods_and_checks": ["r²SCAN relaxations, from a learned potential's search, with the other methods as single points on those structures, scaled to their own lattices. They're at 0 K, with one guest in a small periodic cell. A guest is kept to its named sort of site, in the bulk too, though it may prefer another. In our tests on 6 cases in conducting compounds, twice the area moved the lowest segregation energy by 0.03 eV on average (3% of the mean size, and at most 0.05 eV), and the change in the work of separation by 0.02 eV on average (2% of the mean size, and at most 0.03 eV). Harder searches on other potentials found a form over 0.05 eV lower, in the bulk or at the boundary, in 1 of 20 random cases, and on the faces in 1 of 20. The wider cells were of NiAl, RuAl and TiN, the searches were in those, ZrN and TaN, and neither had a silicide or an antisite. Too few measurements could be compared to pass or fail our segregation energies in conducting compounds. Against the only one, a loosely measured free energy in NiAl, r²SCAN bound the guest too strongly, by 438% of the measured size."], "members": [{"member": "Σ11 (113)[1-10] symmetric tilt boundary", "r²SCAN": -1.71, "PBEsol": -1.45, "RPBE": -1.42}, {"member": "Σ5 (210)[001] symmetric tilt boundary", "r²SCAN": -1.32, "PBEsol": -0.99, "RPBE": -1.02}, {"member": "Σ3 (112)[1-10] symmetric tilt boundary", "r²SCAN": -2.0, "PBEsol": -1.6, "RPBE": -1.53}, {"member": "Σ5 (310)[001] symmetric tilt boundary", "r²SCAN": -1.96, "PBEsol": -1.51, "RPBE": -1.52}], "agreement": {"margin": 0.05, "all methods": {"on_each_member's_sign": {"agree": 4, "disagree": 0}, "on_each_pair's_order": {"agree": 5, "disagree": 0, "too_close_to_tell": 1}}, "PBEsol against r²SCAN": {"on_each_member's_sign": {"agree": 4, "disagree": 0}, "on_each_pair's_order": {"agree": 5, "disagree": 0, "too_close_to_tell": 1}, "mean_difference": 0.36, "mean_absolute_difference_as_percent_of_the_mean_size": 20.6, "mean_absolute_difference_in_changes_between_members_as_percent_of_their_mean_size": 27.9}, "RPBE against r²SCAN": {"on_each_member's_sign": {"agree": 4, "disagree": 0}, "on_each_pair's_order": {"agree": 5, "disagree": 0, "too_close_to_tell": 1}, "mean_difference": 0.375, "mean_absolute_difference_as_percent_of_the_mean_size": 21.5, "mean_absolute_difference_in_changes_between_members_as_percent_of_their_mean_size": 29.7}}}, {"quantity": "change in the ideal work of separation, in eV for each guest, when the boundary is parted into two free faces, with the guest in its lowest form on or just under either face", "methods_and_checks": ["r²SCAN relaxations, from a learned potential's search, with the other methods as single points on those structures, scaled to their own lattices. They're at 0 K, with one guest in a small periodic cell. A guest is kept to its named sort of site, in the bulk too, though it may prefer another. In our tests on 6 cases in conducting compounds, twice the area moved the lowest segregation energy by 0.03 eV on average (3% of the mean size, and at most 0.05 eV), and the change in the work of separation by 0.02 eV on average (2% of the mean size, and at most 0.03 eV). Harder searches on other potentials found a form over 0.05 eV lower, in the bulk or at the boundary, in 1 of 20 random cases, and on the faces in 1 of 20. The wider cells were of NiAl, RuAl and TiN, the searches were in those, ZrN and TaN, and neither had a silicide or an antisite. Too few measurements could be compared to pass or fail our changes to cohesion in conducting compounds. r²SCAN had the right sign for 0 of 2 guests that mechanical tests find to strengthen NiAl's boundaries, or for 2 of 2 with the guest left where the cut finds it. No other compound was checked."], "members": [{"member": "Σ11 (113)[1-10] symmetric tilt boundary", "note": "A form on the faces that relaxed about 0.2 eV lower isn't counted, since in it the guest and another defect lie apart.", "r²SCAN": -2.7, "PBEsol": -2.31, "RPBE": -2.53}, {"member": "Σ5 (210)[001] symmetric tilt boundary", "r²SCAN": -3.12, "PBEsol": -2.7, "RPBE": -2.9}, {"member": "Σ3 (112)[1-10] symmetric tilt boundary", "note": "In r²SCAN, on the faces, the cell without the guest is magnetic, which may be an artefact. ", "r²SCAN": -2.73, "PBEsol": -2.36, "RPBE": -2.58}, {"member": "Σ5 (310)[001] symmetric tilt boundary", "r²SCAN": -3.04, "PBEsol": -2.77, "RPBE": -2.98}], "agreement": {"margin": 0.05, "all methods": {"on_each_member's_sign": {"agree": 4, "disagree": 0}, "on_each_pair's_order": {"agree": 4, "disagree": 1, "too_close_to_tell": 1}}, "PBEsol against r²SCAN": {"on_each_member's_sign": {"agree": 4, "disagree": 0}, "on_each_pair's_order": {"agree": 4, "disagree": 1, "too_close_to_tell": 1}, "mean_difference": 0.363, "mean_absolute_difference_as_percent_of_the_mean_size": 12.5, "mean_absolute_difference_in_changes_between_members_as_percent_of_their_mean_size": 29.9}, "RPBE against r²SCAN": {"on_each_member's_sign": {"agree": 4, "disagree": 0}, "on_each_pair's_order": {"agree": 4, "disagree": 1, "too_close_to_tell": 1}, "mean_difference": 0.15, "mean_absolute_difference_as_percent_of_the_mean_size": 5.2, "mean_absolute_difference_in_changes_between_members_as_percent_of_their_mean_size": 31.8}}}]}